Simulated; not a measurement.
{"formula": "AgZn2AlTe4", "space_group": "I-42m", "property": "vacancy", "of": {"defect": "Ag vacancy", "charge": 0}, "method": {"name": "r²SCAN+rVV10 supercell, relaxed in a fixed cell", "program": "dft", "known_error": "In 25 pure metals the vacancy's energy was 0.3 eV from the measured one on average and up to 1.1 eV off, and five vacancies other than O's in compounds with a gap were 0.2 to 1.1 eV too low; no alloy or metallic compound was checked, and of magnetic compounds only two oxides, whose O vacancies were 0.3 and 0.9 eV too high."}, "notes": ["It is in a supercell of 64 atoms that repeats every 12.4 Å.", "In the compound the chemical potential of Ag is at most its element's, and wherever it is lower, the vacancy costs less by as much.", "This functional tends to spread holes that may really be localised, with a distortion and a deep level, and no starting structure was made to localise a single one.", "Only the neutral defect was calculated, though in a crystal with a gap a charged one may cost less.", "The values leave out spin–orbit coupling.", "The remaining notes are on the crystal's structure and ground state.", "r²SCAN+rVV10 puts Cu's and Ag's filled d levels too high, so such a compound's gap is typically 0.6 to 1.1 eV too narrow, and can close.", "With spin–orbit coupling a gap in r²SCAN+rVV10 is usually too narrow, so it needn't be nearer the real one than the gap without."], "caution": "Some of these results are doubtful; see the notes after them.", "values": {"formation_energy_with_its_atom_put_in_its_element_eV": 0.7, "the_same_with_no_atom_moved_eV": 1.05, "element_as": "fcc Ag (space group Fm-3m)", "change_of_net_moment_muB": null}, "structure": {"cell": {"a": 6.202, "c": 12.129}, "sites": [["Ag", "2a", 0, 0, 0], ["Zn", "4d", 0, 0.5, 0.25], ["Al", "2b", 0, 0, 0.5], ["Te", "8i", 0.2406, 0.2406, 0.3719]], "relaxed_in": "r²SCAN+rVV10", "starting_structure": "a calculated one, made by putting other elements into a structure from the Materials Project or the Crystallography Open Database and relaxing it with the learned potential PET-OMat"}, "ground_state": {"method": "r²SCAN+rVV10", "program": "dft", "energy_above_hull_meV_per_atom": 5, "magnetic_order": "none"}, "notes_on_the_results": {"notes": ["Relaxing moves the nearest atoms: 4 Te by 0.23 Å inwards.", "It has no moment in this cell, where both spins share an odd number of electrons equally, though a lone vacancy would have at least one unpaired. The crystal's gap in r²SCAN+rVV10 is 1.62 eV, and the vacancy leaves 1.0 holes in the valence band or near it. Electrons or holes crowd the band of so small a cell, and an estimate of that, 0.12 eV, has been taken off the energy. Even so, the vacancy's energy can lie 0.5 eV from a lone one's.", "A learned potential (PET-OMat) gave DFT its first guess, and found no other low minimum by pushing the atoms around this vacancy."]}, "run_times": {"this_property": ["The learned potential PET-OMat, relaxations of a supercell with a vacancy (63 atoms, 1 defect position): 31 s on 16 vCPUs (AMD EPYC).", "r²SCAN+rVV10 relaxation in a fixed cell (63 atoms, 9 k-points, 4 steps): 5 s on one H100 GPU.", "r²SCAN+rVV10 relaxation in a fixed cell (64 atoms, 9 k-points, 4 steps): 2.1 min on 4 vCPUs (Intel Xeon 6975P-C).", "r²SCAN+rVV10 single point (63 atoms, 9 k-points, spin-polarised): 55 s on 16 vCPUs (AMD EPYC).", "r²SCAN+rVV10 single point, 3 runs (63 atoms): from 55 s (16 k-points) to 3.4 min (9 k-points, spin-polarised) on 4 vCPUs, summing to 6.9 min.", "r²SCAN+rVV10 single point, 2 runs (8 atoms): 11 s (72 k-points) and 12 s (128 k-points) on 4 vCPUs (Intel Xeon).", "Together these used 60 vCPU-minutes and 5 s of an H100.", "Its runs, timed or not, include those on the perfect crystal, but not any shared ones behind its element's energy."]}}